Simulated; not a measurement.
{"formula": "Sc2Au3", "space_group": "I4/mmm", "property": "relaxed structure and formation energy", "method": {"name": "r²SCAN", "program": "our DFT code", "known_error": "On alloys and other crystals with few anions or none in our tests, it missed measured formation enthalpies by 0.05 eV per atom and volumes by 1.5% on average. Its competing phases and elements may have used any of our builds. Put on one zero, their energies agreed within 0.13 meV per atom in nine of ten, but about one magnetic run in fifty ended in another state."}, "notes": ["A learned potential took the relaxation's first steps, and DFT finished it. No distortion of lower symmetry was looked for, except any that an order of spins or orbitals brings, so the crystal may be unstable against one.", "The values with spin–orbit coupling rest on a further run, with no atom moved. All the others leave it out. In our tests on six compounds, our DFT code and VASP differed by 0.01 eV per atom on average in the coupling's effect on the formation energy.", "The hull is built from a list of measured and predicted phases of these elements, in the same method. Most of those were relaxed by a learned potential and then loosely by DFT, which in a few left the potential's cell as it was.", "In our tests the cohesive energies of 22 transition metals missed by 0.4 eV per atom on average, and a compound carries its elements' errors in proportion.", "The states at the Fermi level are averaged over about 0.1 eV.", "A label such as Au1 counts that element's sites, in the structure's order.", "The formation energy is relative to hcp Sc (ferromagnetic in r²SCAN, unlike the real metal; the moments lower that metal by about 40 meV per Sc atom) and fcc Au.", "Our list of phases has no other structure of this formula, so none was compared."], "structure": {"cell": {"a": 3.512, "c": 15.222}, "sites": [["Sc", "4e", 0, 0, 0.3916], ["Au", "2a", 0, 0, 0], ["Au", "4e", 0, 0, 0.1979]], "relaxed_in": "r²SCAN", "before_relaxation": {"source": "a calculated one, made by putting other elements into a structure from the Materials Project or the Crystallography Open Database and relaxing it with the learned potential PET-OMat", "space_group": "Cmcm", "cell": {"a": 15.182, "b": 5.024, "c": 5.024}, "sites": [["Sc", "8g", 0.1084, 0.2447, 0.25], ["Au", "4c", 0, 0.73, 0.25], ["Au", "8g", 0.1976, 0.7458, 0.25]]}}, "values": {"formation_energy_eV_per_atom": -0.859, "energy_above_hull_meV_per_atom": 10, "cohesive_energy_eV_per_atom": 4.52, "band_gap_eV": 0.0, "states_at_fermi_level_per_eV_per_atom": 0.45, "unenhanced_sommerfeld_coefficient_mJ_per_K2_per_mol_of_atoms": 1.06, "density_g_per_cm3": 12.04, "volume_Å3_per_atom": 18.78, "magnetic_order": "none", "formation_energy_with_spin_orbit_eV_per_atom": -0.883, "band_gap_with_spin_orbit_eV": 0.0, "states_at_fermi_level_with_spin_orbit_per_eV_per_atom": 0.43, "dimensions_of_bonding": 3, "is_polar": false, "nearest_neighbours_Å": {"Sc–Au": 2.83}, "neighbours": {"Sc": "9 Au (4 at 2.83, 1 at 2.95 and 4 at 2.98 Å) and 5 Sc (1 at 3.30 and 4 at 3.51 Å)", "Au1": "8 Sc at 2.98 Å and 6 Au (2 at 3.01 and 4 at 3.51 Å)", "Au2": "5 Sc (4 at 2.83 and 1 at 2.95 Å) and 5 Au (4 at 2.95 and 1 at 3.01 Å)"}, "lowest_mixture_of_other_formulas": [{"formula": "ScAu2", "space_group": "I4/mmm", "share_of_atoms": 0.6, "formation_energy_eV_per_atom": -0.874, "structure_is_from": "the Materials Project"}, {"formula": "ScAu", "space_group": "Cmcm", "share_of_atoms": 0.4, "formation_energy_eV_per_atom": -0.86, "structure_is_by_analogy": true}], "energy_above_that_mixture_meV_per_atom": 10}, "notes_on_the_results": {"notes": ["The crystal's relaxation began in space group Cmcm with 10 atoms in the primitive cell, and ended within 0.03 Å of the higher symmetry of space group I4/mmm.", "The ScAu in the mixture lies 5 meV per atom below a measured form, which is in space group Pm-3m (COD 1510291).", "The relaxed crystal is itself among the listed phases, one from Alexandria.", "No lower state came from starting with parallel or opposed spins."]}, "run_times": {"relaxation_and_ground_state": ["Our DFT code, r²SCAN single point, 19 runs: from 5 s (5 atoms, 400 k-points, light settings) to 25 s (10 atoms, 200 k-points, spin-polarised, light settings) on 4 vCPUs (AMD EPYC), summing to 4.5 min.", "Our DFT code, r²SCAN single point, 3 runs (spin-polarised, light settings): from 7 s (10 atoms, 200 k-points) to 15 s (20 atoms, 100 k-points) on 16 vCPUs (AMD EPYC), summing to 37 s.", "Our DFT code, r²SCAN relaxation, 2 runs (10 atoms): 9 s (216 k-points, 7 steps) and 15 s (480 k-points, 4 steps) on 16 vCPUs (AMD EPYC).", "Our DFT code, r²SCAN relaxation (5 atoms, 512 k-points, 3 steps): 11 s on 4 vCPUs (AMD EPYC).", "Our DFT code, r²SCAN single point with band energies (5 atoms, 512 k-points, bands at 223 k-points): 15 s on 4 vCPUs (AMD EPYC).", "Our DFT code, r²SCAN single point with density of states (5 atoms, 243 k-points, 1,944-point k-mesh for the density of states): 13 s on 4 vCPUs (AMD EPYC).", "Our DFT code, r²SCAN+SOC single point with density of states (5 atoms, 243 k-points, 1,944-point k-mesh for the density of states): 11 s on 16 vCPUs (AMD EPYC).", "Together these used 40 vCPU-minutes."]}}